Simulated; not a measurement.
{"formula": "Bi2TeI", "space_group": "R-3m", "property": "Seebeck coefficient against doping and temperature", "of": {"carriers": "electrons"}, "method": {"name": "Boltzmann equation at a constant relaxation time, on HSE06's bands with spin–orbit coupling, as our own script fitted them to its levels and r²SCAN's", "program": "The DFT code and BoltzTraP2 26.3.1", "known_error": "In our tests on five undoped semimetals at 300 K, it had the wrong sign in two, and missed the measured coefficients by 8 to 79 μV/K, while it gave another, Fe₂VAl, a false gap of about 1 eV. In later tests with the DFT code on ScAs and WSi₂, whose bands overlap by over 1 eV, it had the right signs, and missed their small coefficients by up to 7 μV/K. In our tests on 16 doped crystals with gaps under 1 eV in r²SCAN, it missed 66 measured coefficients by 20 μV/K in the median, and nine in ten by under 70. Our checks add no k-points between the lines that a note describes, so a value can occasionally be off by several times what they show, above all where many bands cross near an edge, as in a supercell."}, "notes": ["Each mass is that of one parabolic band with as many electrons and the same conductivity or Seebeck coefficient. Those are of the electrons alone, and count the undoped crystal's own among them.", "While one sign of carrier conducts, the coefficient depends on how the relaxation time changes with energy, and not on its length. The second set of values has scattering in proportion to the density of states, which in doped crystals missed measurements by more, nearly always falling short, and sometimes had the wrong sign. Among undoped semimetals it had the measured sign in CoSi, NbP, NbAs, TaAs and ScAs, but on r²SCAN's bands not in Fe₂VAl.", "Doping only moves the Fermi level in the static crystal's bands, which is crude at 10²¹ per cm³. Phonon drag and polarons are left out, and whether the crystal can be so doped or so heated isn't calculated.", "The remaining notes are on the crystal's structure and ground state.", "Without spin–orbit coupling, the gap in r²SCAN+rVV10 of a compound of Pb, Bi or Po can be far wider than the real one, as it is in PbTe and Bi₂Te₃.", "With spin–orbit coupling a gap in r²SCAN+rVV10 is usually too narrow, so it needn't be nearer the real one than the gap without."], "caution": "Some of these results are doubtful; see the notes after them.", "structure": {"cell": {"a": 4.374, "c": 55.272}, "sites": [["Bi", "6c", 0, 0, 0.0585], ["Bi", "6c", 0, 0, 0.1818], ["Te", "6c", 0, 0, 0.3055], ["I", "6c", 0, 0, 0.4296]], "relaxed_in": "r²SCAN+rVV10", "starting_structure": "a calculated one from the Materials Project"}, "values": {"net_doping_per_cm3": [1e+18, 1e+19, 1e+20, 1e+21], "seebeck_coefficient_microvolt_per_K": {"300 K": [9, 4, -31, -20], "600 K": [12, 10, -12, -41], "900 K": [10, 8, -7, -58]}, "seebeck_coefficient_with_scattering_by_density_of_states_microvolt_per_K": {"300 K": [-66, -68, -62, -4], "600 K": [-33, -34, -36, 1], "900 K": [-12, -13, -17, 1]}, "seebeck_coefficient_by_axis_microvolt_per_K": {"a": {"300 K": [4, -1, -34, -20], "600 K": [12, 9, -11, -40], "900 K": [12, 11, -4, -55]}, "c": {"300 K": [118, 121, 102, -29], "600 K": [23, 19, -32, -56], "900 K": [-50, -52, -75, null]}}, "conductivity_over_relaxation_time_1e18_per_ohm_m_s": {"300 K": [8.8, 8.8, 10, 23], "600 K": [12, 12, 12, 25], "900 K": [15, 15, 15, 25]}, "conductivity_over_relaxation_time_by_axis_1e18_per_ohm_m_s": {"a": {"300 K": [13, 13, 15, 32], "600 K": [18, 18, 18, 34], "900 K": [21, 21, 21, 34]}, "c": {"300 K": [1.1, 1.1, 0.56, 6.1], "600 K": [1.4, 1.4, 1.3, 6.6], "900 K": [1.8, 1.9, 2.0, 6.8]}}, "undoped_seebeck_coefficient_microvolt_per_K": {"300 K": 10, "600 K": 12, "900 K": 10}, "undoped_seebeck_coefficient_with_scattering_by_density_of_states_microvolt_per_K": {"300 K": -66, "600 K": -33, "900 K": -12}, "undoped_seebeck_coefficient_by_axis_microvolt_per_K": {"a": {"300 K": 5, "600 K": 12, "900 K": 12}, "c": {"300 K": 118, "600 K": 23, "900 K": -49}}, "undoped_conductivity_over_relaxation_time_1e18_per_ohm_m_s": {"300 K": 8.8, "600 K": 12, "900 K": 15}, "undoped_conductivity_over_relaxation_time_by_axis_1e18_per_ohm_m_s": {"a": {"300 K": 13, "600 K": 18, "900 K": 21}, "c": {"300 K": 1.2, "600 K": 1.4, "900 K": 1.8}}, "undoped_carriers_of_each_sign_per_cm3": {"300 K": 5.7e+19, "600 K": 1.1e+20, "900 K": 1.6e+20}, "fermi_level_above_the_conduction_band_bottom_eV": {"300 K": [0.02, 0.02, 0.06, 0.39], "600 K": [0.04, 0.04, 0.07, 0.38], "900 K": [0.04, 0.05, 0.08, 0.36]}, "conductivity_mass_in_electron_masses": {"300 K": [0.33, 0.33, 0.37, 1.2], "600 K": [0.45, 0.45, 0.49, 1.1], "900 K": [0.58, 0.58, 0.62, 1.1]}, "seebeck_mass_in_electron_masses": {"300 K": [0.81, 0.8, 0.62, 0.68], "600 K": [0.57, 0.56, 0.52, 0.69], "900 K": [0.53, 0.52, 0.51, 0.69]}, "highest_power_factor_over_relaxation_time_1e10_W_per_m_K2_s": {"300 K": 1.2, "600 K": 4.2, "900 K": 8.4}, "doping_at_that_power_factor_per_cm3": {"300 K": 1e+20, "600 K": 1e+21, "900 K": 1e+21}, "seebeck_coefficient_at_that_power_factor_microvolt_per_K": {"300 K": -32, "600 K": -41, "900 K": -58}, "overlap_of_these_bands_eV": 0.04}, "ground_state": {"method": "r²SCAN+rVV10", "program": "dft", "energy_above_hull_meV_per_atom": 20, "magnetic_order": "none"}, "notes_on_the_results": {"notes": ["The bands are r²SCAN's, corrected by a fit to HSE06's own levels at 34 k-points. Near the edges the fit misses a point that is left out of it by about 7 meV, on average.", "The bands have an overlap of 0.04 eV. A narrow gap or an overlap can change much with the method, and these results with it. HSE06 was made self-consistent on a thin k-mesh, which can widen a narrow gap by about 0.05 eV.", "The sums count the calculated bands' states within 1.2 eV of the band edges, with BoltzTraP2's limit on the Fermi function's argument (fd._FD_XMAX) set to 60. For the second set, our script finds the mean squared velocity at each energy in bins of 0.005 meV, on up to eight randomly shifted k-meshes.", "BoltzTraP2 interpolated the bands from 1,363 k-points that symmetry leaves distinct, and misses further points near the edges by about 1 meV. The crystal's lattice planes lie up to 18.4 Å apart, so each k-point near a band edge was put on a line of 16 across the zone, at right angles to those planes. As a check, the sums were repeated with lines of half as many, and with a Fourier series that is smoother from one line to the next, and on a coarser mesh of the interpolated bands, each time with other random shifts. That changes the given tables of Seebeck coefficients and conductivities by 4% or less, with a coefficient's size taken as at least 86 μV/K and at most 500. Any that it changes by over 5%, or doesn't give, is null, as is an axis's coefficient wherever its conductivity is. So is any mass or power factor that rests on one, or itself changes by over 10%, or whose best doping isn't settled.", "The undoped crystal's own electrons and holes change the coefficient by 10 μV/K or more up to 10²⁰ per cm³ at 300 K, up to 10²⁰ at 600 K and up to 10²⁰ at 900 K, and the second set's often at heavier doping and lower temperature too. Those values, of which some even have their sign reversed, hang on the overlap, and on giving electrons and holes the same relaxation time.", "The undoped values hang on the overlap, and the coefficient above all on the assumption that electrons and holes have the same relaxation time. At 300, 600 and 900 K the two sets disagree even in its sign, so the bands alone don't settle it.", "The values without an axis are for grains of all orientations side by side. It can conduct under 5% as well along c as it does at best, so the coefficient there is of little use, and a few carriers of the other sign can set it.", "The highest power factor is sought among the dopings of 10¹⁷ to 10²¹ per cm³ that give the coefficient the carriers' own sign, and leave the Fermi level within 0.5 eV of the overlap. At 600 and 900 K it is still rising at one of those limits. At 300, 600 and 900 K its coefficient is under 100 μV/K in size, so the carriers' own conduction of heat would leave a poor thermoelectric.", "The remaining notes are on the crystal's structure and ground state.", "Spin–orbit coupling takes the ground state's density of states at the Fermi level from 0.00 to 0.11 per eV per atom."]}, "run_times": {"this_property": ["r²SCAN single point, 2 runs (8 atoms): 9 s (169 k-points) and 11 s (49 k-points) on 4 vCPUs (AMD EPYC).", "r²SCAN single point with band energies, 3 runs (8 atoms, 100 k-points): from 10 s (bands at 17 k-points) to 32 s (bands at 56 k-points) on 4 vCPUs (AMD EPYC), summing to 53 s.", "r²SCAN+SOC single point with band energies, 9 runs (8 atoms, 100 k-points): from 9 s (bands at 4 k-points) to 47 s (bands at 109 k-points) on 16 vCPUs (AMD EPYC), summing to 3.4 min.", "Gaussian-process model of a hybrid's correction to the bands, 3 runs: 1 s each on 4 vCPUs (AMD EPYC), summing to 3 s.", "HSE06+SOC single point with band energies, 2 runs (8 atoms, 16 k-points, light settings): 2.2 min (bands at 12 k-points) and 2.3 min (bands at 18 k-points) on 16 vCPUs (AMD EPYC).", "r²SCAN+SOC single point with band energies, 10 runs (8 atoms, 100 k-points): from 24 s (bands at 105 k-points) to 4.0 min (bands at 106 k-points) on 16 vCPUs (Intel Xeon), summing to 15 min.", "BoltzTraP2, band interpolation and Boltzmann transport, 4 runs (8 atoms, 6 bands): from 34 s (691 irreducible k-points) to 61 s (1,363 irreducible k-points) on 4 vCPUs (AMD EPYC), summing to 3.1 min.", "Together these used 6.3 vCPU-hours."]}}